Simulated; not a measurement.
{"formula": "Ti3TlC", "space_group": "Pm-3m", "property": "electron–phonon coupling and superconductivity", "method": {"name": "An attempt at harmonic phonons and their coupling to the electrons by linear response in r²SCAN, without spin–orbit coupling, and then at the isotropic Eliashberg equations, with an assumed μ* of 0.13, the conventional value (arXiv:cond-mat/9604124), which we take at the phonons' root mean square energy", "program": "dft", "known_error": "In our tests on 39 superconductors it gave 0.3 to 5.5 times the measured transition temperature, and typically 1.3 times, on 20 its λ was typically 1.5 times the value inferred from experiment, and a few metals that hardly superconduct, or don't, got transitions of up to 12 K."}, "notes": ["Spin fluctuations are left out, and if they are strong here they would lower the transition, or remove it. Spin–orbit coupling is left out, which may matter with Tl."], "caution": "Some of these results are doubtful; see the notes after them.", "values": {"electron_phonon_coupling_lambda": null, "superconducting_temperature_K": null}, "structure": {"cell": {"a": 4.242}, "sites": [["Ti", "3c", 0, 0.5, 0.5], ["Tl", "1a", 0, 0, 0], ["C", "1b", 0.5, 0.5, 0.5]], "relaxed_in": "r²SCAN", "starting_structure": "a calculated one from the Materials Project"}, "ground_state": {"method": "r²SCAN", "program": "dft", "energy_above_hull_meV_per_atom": 15, "magnetic_order": "antiferromagnetic"}, "notes_on_the_results": {"notes": ["No value is given. The ground state has moments, which a run in PBEsol didn't keep, and this calculation is of the crystal without them.", "The run's numbers follow all the same. They may be far off.", "The DFT code relaxed the crystal again in r²SCAN, where its volume is 0.1% smaller. Linear response gave its harmonic phonons and their coupling to the electrons, on a mesh that stands for a supercell 13 Å wide. The electrons' smearing of 0.4 eV, with which the phonons were calculated, can hide a weak charge-density wave. For the sums over the Fermi surface, the phonons and their coupling were interpolated onto a much denser mesh.", "Coupling: λ = 0.35, with 0.74 states per eV per atom at r²SCAN's Fermi level. The phonons that couple have a logarithmic mean of 18.7 meV and a root mean square of 26.2 meV, so λ⟨ω²⟩ = 243 meV². That product goes inversely as the mass of the atoms that move, so it weighs light atoms most, and compares the strength of scattering only between crystals of like masses. The highest phonon is 78.0 meV.", "Phonons under 21.7 meV give half of λ. By wavevector, the 39% of the zone that couples most strongly gives half. The three lowest of the 15 branches give 35%. By the atoms that move, Ti gives 0.22, Tl gives 0.11 and C gives 0.02.", "Transition: the isotropic Eliashberg equations give 0.11 K with an assumed repulsion of μ* = 0.13 at the phonons' root mean square energy, 0.35 K with 0.10 and none down to 0.1 K with 0.16. McMillan's formula gives 0.13 K, and Allen and Dynes's 0.13 K.", "The anisotropic equations, which let the gap vary over the Fermi surface as it can in a clean crystal, and follow the density of states away from the Fermi level, give 0.11 K. At a quarter of that temperature, the middle 90% of the states at the Fermi level have gaps of 0.015 to 0.017 meV, a spread of 16% of their mean. With a transition under 1 K, that spread is unsure, and isn't among the values.", "The coupling makes the electrons 1 + λ = 1.35 times as heavy, and with that their heat capacity over the temperature is γ = 11.87 mJ/(mol K²) per formula unit. The bands alone give a plasma energy of E = 2.7 eV and a Fermi speed of v = 0.24 × 10⁶ m/s, in the mean over directions. Without defects, the London penetration depth is then ħc√(1 + λ)/E = 85 nm. Mitrović's fit gives a superconducting gap of Δ = 0.0168 meV for the isotropic transition, and so a coherence length of ħv/(πΔ(1 + λ)) = 2200 nm.", "With an eighth of the points on the mesh for the Fermi surface, λ comes out within 1%, and the transition within 0.1 K. The full mesh's density of states is within 3% of the converged one. The phonons' own mesh wasn't refined. The phonons were calculated directly at none of the wavevectors that would double the primitive cell, so an instability there could be missed.", "The remaining notes are on the crystal's structure and ground state.", "DFT often gives a metal weak moments that the real one lacks, so this one's may not be real."]}, "run_times": {"this_property": ["r²SCAN single point, 2 runs (5 atoms): 2 s (108 k-points) and 8 s (1,372 k-points) on 4 vCPUs.", "r²SCAN relaxation (5 atoms, 500 k-points, 4 steps): 7 s on 4 vCPUs (Intel Xeon 6975P-C).", "r²SCAN DFPT electron–phonon coupling with its ground state, Boltzmann resistivity and Eliashberg equations (5 atoms, 9×9×9 k-mesh, 3×3×3 q-mesh, 24×24×24 fine k- and q-mesh): 4.2 min on 16 vCPUs (AMD EPYC).", "Together these used 69 vCPU-minutes."]}}